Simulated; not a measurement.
{"formula": "LiBi4Nb3O14", "space_group": "C2/c", "property": "band gap", "method": {"name": "HSE06, without phonons or spin–orbit coupling, but for the values that name the coupling", "program": "dft", "known_error": "In our tests on 25 oxides of early transition metals to which it gave 2 to 4 eV, HSE06 missed the measured gap, mostly an edge of absorption, by 0.4 eV on average, and was usually too wide."}, "notes": ["HSE06's band edges were sought on its k-mesh, at points where the ground state's bands lie at or near their edges, and where its own levels pointed to a narrower gap. So a place that symmetry doesn't fix is usually taken from those bands, and is only rough.", "The change that spin–orbit coupling makes to the gap is from HSE06 made self-consistent with it.", "HSE06's band edges weren't searched for again with the coupling, so its gap with that may really be narrower.", "Coordinates of k are in the reciprocal axes of the conventional cell."], "caution": "The crystal's structure or ground state is in some doubt; see the notes after the results.", "values": {"band_gap_eV": 3.99, "gap_type": "indirect", "valence_top_at": "near k = (0.04, 0, −0.36)", "conduction_bottom_at": "near k = (0.33, 0.04, 0.19)", "least_direct_gap_eV": 4.06, "least_direct_gap_at": "near k = (0.17, 0, 0.32)", "band_gap_with_spin_orbit_eV": 3.77, "least_direct_gap_with_spin_orbit_eV": 3.83}, "measured": ["Measured: band gap 3.0 eV (UV-visible spectra).", "Measured: band gap 3.0 eV."], "structure": {"cell": {"a": 13.081, "b": 7.699, "c": 12.184, "beta": 101.71}, "sites": [["Li", "4e", 0, 0.0295, 0.25], ["Bi", "8f", 0.1162, 0.108, 0.0071], ["Bi", "8f", 0.1167, 0.3591, 0.4787], ["Nb", "4e", 0, 0.63, 0.25], ["Nb", "8f", 0.2481, 0.1251, 0.7598], ["O", "8f", 0.0033, 0.3554, 0.9148], ["O", "8f", 0.0174, 0.0911, 0.4105], ["O", "8f", 0.1075, 0.167, 0.7799], ["O", "8f", 0.1114, 0.4665, 0.2707], ["O", "8f", 0.2018, 0.147, 0.5874], ["O", "8f", 0.2036, 0.1463, 0.2173], ["O", "8f", 0.2091, 0.4468, 0.0885]], "relaxed_in": "r²SCAN", "starting_structure": "a measured one from the Crystallography Open Database"}, "ground_state": {"method": "r²SCAN", "program": "dft", "energy_above_hull_meV_per_atom": 0, "band_gap_eV": 3.2, "band_gap_with_spin_orbit_eV": 3.02, "magnetic_order": "none"}, "notes_on_the_results": {"notes": ["At their nearest, the two edges' k-points lie 0.19 Å⁻¹ apart.", "The remaining notes are on the crystal's structure and ground state.", "The ground state's band edges weren't searched for again with spin–orbit coupling, so its gap with that may be too wide."]}, "run_times": {"this_property": ["HSE06 single point with band energies, 2 runs (44 atoms): 34 s (9 k-points, bands at 3 k-points) and 78 s (15 k-points, bands at 8 k-points) on 16 vCPUs (AMD EPYC).", "HSE06+SOC single point with band energies (44 atoms, 9 k-points, bands at 3 k-points): 3.6 min on 32 vCPUs (AMD EPYC).", "Together these used 2.4 vCPU-hours."]}}